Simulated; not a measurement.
{"formula": "Cu(BF4)F", "space_group": "P4/n", "property": "band gap", "method": {"name": "HSE06, without phonons or spin–orbit coupling", "program": "dft", "known_error": "In our tests on 44 magnetic insulators of 3d metals, HSE06 missed the measured gap, mostly an edge of absorption, by 0.7 eV on average, and was usually too wide."}, "notes": ["Whether the gap is direct is judged in the zone of the magnetic cell, which is twice as large as the crystal's primitive cell and folds its bands.", "Excitations within a partly filled d shell can absorb light far below this gap.", "The remaining notes are on the crystal's structure and ground state.", "r²SCAN can choose the wrong magnetic order, or give one to a crystal that really has none."], "values": {"band_gap_eV": 4.83, "gap_type": "indirect", "least_direct_gap_eV": 4.98, "sizes_of_the_largest_moments_within_atomic_spheres_μB": {"Cu": 0.83}}, "structure": {"origin_choice": 2, "cell": {"a": 6.355, "c": 3.735}, "sites": [["Cu", "2c", 0.25, 0.25, 0.1991], ["B", "2a", 0.25, 0.75, 0], ["F", "2c", 0.25, 0.25, 0.6996], ["F", "8g", 0.078, 0.69, 0.7883]], "relaxed_in": "r²SCAN", "starting_structure": "a guess, made by putting other elements into another crystal's structure, and relaxing or resizing it with learned potentials"}, "ground_state": {"method": "r²SCAN", "program": "dft", "energy_above_hull_meV_per_atom": 13, "band_gap_eV": 1.33, "magnetic_order": "antiferromagnetic"}, "notes_on_the_results": {"notes": ["The remaining notes are on the crystal's structure and ground state.", "The crystal lies 13 meV per atom above another structure of this formula, one from Alexandria in space group C2/c."]}, "run_times": {"this_property": ["HSE06 single point (28 atoms, 32 k-points, spin-polarised): 33 s on 16 vCPUs (AMD EPYC)."]}}